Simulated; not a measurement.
{"formula": "Sc2AsS", "space_group": "R-3m", "property": "Bader charges", "method": {"name": "r²SCAN, with Bader's analysis of the density", "program": "our DFT code", "known_error": "In our tests on over 100 crystals, our DFT code's and VASP's mean charges of an element differed by 0.01 e in the median, and by about 0.3 e at most, in perchlorates, where our DFT code's match a calculation with all the electrons."}, "notes": ["A Bader charge is not an oxidation state: in a salt it's usually smaller, and in an alloy it also counts how the atoms share the space.", "Our own script averages the atoms' charges, and gives any maximum of the density on a bond between two like atoms of a non-metal or metalloid to those atoms.", "Electrons between the atoms, as in an electride, count as an atom's unless the density has a maximum there."], "structure": {"cell": {"a": 3.784, "c": 18.509}, "sites": [["Sc", "6c", 0, 0, 0.2496], ["As", "3a", 0, 0, 0], ["S", "3b", 0, 0, 0.5]], "relaxed_in": "r²SCAN", "starting_structure": "a calculated one from the Alexandria database"}, "values": {"mean_charges_e": {"Sc": 1.66, "As": -1.77, "S": -1.55}, "mean_basin_volumes_Å3": {"Sc": 10.9, "As": 28.8, "S": 25.9}}, "ground_state": {"method": "r²SCAN", "program": "our DFT code", "energy_above_hull_meV_per_atom": 6, "magnetic_order": "none"}, "run_times": {"this_property": ["Our DFT code, r²SCAN single point with Bader charges (4 atoms, 2,916 k-points): 17 s on 4 vCPUs (AMD EPYC)."]}}